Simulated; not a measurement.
{"formula": "Li4OsTcO6", "space_group": "C2", "property": "band gap", "method": {"name": "HSE06, without phonons or spin–orbit coupling", "program": "dft", "known_error": "In our one test on a magnet of a 4d or 5d metal HSE06's gap was about 2 eV wider than the measured one, and in 44 magnetic insulators of 3d metals it missed by 0.7 eV on average."}, "notes": ["Whether the gap is direct is judged in the zone of the magnetic cell, which is twice as large as the crystal's primitive cell and folds its bands.", "Spin–orbit coupling, which is left out, may change this gap.", "The remaining notes are on the crystal's structure and ground state.", "The magnetic orders were compared without spin–orbit coupling, which is strong on Os, and can change which is lowest.", "r²SCAN can choose the wrong magnetic order, or give one to a crystal that really has none."], "caution": "The crystal's structure or ground state is in some doubt; see the notes after the results.", "values": {"band_gap_eV": 1.9, "gap_type": "indirect", "least_direct_gap_eV": 1.94, "band_gap_with_spin_orbit_eV": null}, "structure": {"cell": {"a": 5.188, "b": 8.374, "c": 5.227, "beta": 109.96}, "sites": [["Li", "2a", 0, 0.0024, 0], ["Li", "2a", 0, 0.3342, 0], ["Li", "2a", 0, 0.6633, 0], ["Li", "2b", 0, 0.5, 0.5], ["Os", "2b", 0, 0.1494, 0.5], ["Tc", "2b", 0, 0.8493, 0.5], ["O", "4c", 0.2455, 0.4997, 0.2349], ["O", "4c", 0.2479, 0.3249, 0.7224], ["O", "4c", 0.2467, 0.6716, 0.7242]], "relaxed_in": "r²SCAN", "starting_structure": "a calculated one from the Open Quantum Materials Database"}, "ground_state": {"method": "r²SCAN", "program": "dft", "energy_above_hull_meV_per_atom": 38, "band_gap_eV": 0.64, "band_gap_with_spin_orbit_eV": 0.57, "magnetic_order": "antiferromagnetic"}, "notes_on_the_results": {"notes": ["HSE06 with spin–orbit coupling isn't set up here for magnets. The change that the coupling makes in r²SCAN would leave a gap of 1.84 eV, but what it does to this partly filled shell there needn't hold in HSE06.", "The remaining notes are on the crystal's structure and ground state.", "In its magnetic order, a distortion strains the crystal by up to 0.3% and shifts atoms by up to 0.04 Å, which is averaged out in the structure that is given."]}, "run_times": {"this_property": ["HSE06 single point with band energies (24 atoms, 32 k-points, bands at 4 k-points, spin-polarised): 70 s on 16 vCPUs (Intel Xeon)."]}}